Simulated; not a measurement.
{"formula": "SrAu4GaAl8", "space_group": "P4mm", "property": "plasma frequency and Fermi velocity", "method": {"name": "r²SCAN", "program": "The DFT code and BoltzTraP2 26.3.1", "known_error": "In our tests on 28 metals, its plasma frequencies missed the measured ones by 13% in the median and were mostly too high, most of all in the magnets Fe and FeSn, at 1.7 and 2.6 times the measured."}, "notes": ["BoltzTraP2 interpolated the bands from 1280 irreducible k-points. The sums over the Fermi surface are at 300 K, without spin–orbit coupling. The plasma frequency is Drude's, unscreened. All electrons are taken to have one mean free path λ, which isn't calculated. Correlations that make electrons heavier are left out."], "values": {"plasma_frequency_eV": 5.05, "rms_fermi_velocity_1e5_m_per_s": 7.78, "resistivity_times_mean_free_path_1e-16_ohm_m2": 16.0, "lowest_plasma_frequency_eV": 2.98, "highest_plasma_frequency_eV": 5.82, "resistivity_times_mean_free_path_along_best_axis_1e-16_ohm_m2": 12.4, "resistivity_times_mean_free_path_along_worst_axis_1e-16_ohm_m2": 38.1}, "structure": {"cell": {"a": 4.28, "c": 14.585}, "sites": [["Sr", "1a", 0, 0, 0], ["Au", "1a", 0, 0, 0.2937], ["Au", "1a", 0, 0, 0.7013], ["Au", "1b", 0.5, 0.5, 0.4976], ["Au", "1b", 0.5, 0.5, 0.9047], ["Ga", "1b", 0.5, 0.5, 0.0842], ["Al", "2c", 0.5, 0, 0.1917], ["Al", "2c", 0.5, 0, 0.3957], ["Al", "2c", 0.5, 0, 0.6003], ["Al", "2c", 0.5, 0, 0.8033]], "relaxed_in": "r²SCAN", "starting_structure": "a calculated one, made by putting other elements into a structure from the Materials Project or the Crystallography Open Database and relaxing it with the learned potential PET-OMat"}, "ground_state": {"method": "r²SCAN", "program": "dft", "energy_above_hull_meV_per_atom": 0, "magnetic_order": "none"}, "notes_on_the_results": {"notes": ["The plasma frequency is 5.82 eV in the ab plane and 2.98 along c, with a root mean square of 5.05. On their own k-mesh, these sums have 0.31 states per eV and atom at the Fermi level.", "The resistivity times λ is 12.4 × 10⁻¹⁶ Ω m² in the ab plane and 38.1 along c, with a harmonic mean of 16.0."]}, "run_times": {"this_property": ["r²SCAN single point with band energies, 10 runs (14 atoms, 243 k-points): from 12 s (bands at 44 k-points) to 58 s (bands at 320 k-points) on 16 vCPUs (AMD EPYC), summing to 6.0 min.", "BoltzTraP2, band interpolation and Boltzmann transport, 5 runs (14 atoms, 8 bands): from 5 s (44 irreducible k-points) to 17 s (1,280 irreducible k-points) on 4 vCPUs (Intel Xeon), summing to 46 s.", "Together these used 99 vCPU-minutes."]}}